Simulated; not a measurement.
{"formula": "Zn2Sn2As3P", "space_group": "C2", "property": "Bader charges", "method": {"name": "r²SCAN+rVV10, with Bader's analysis of the density", "program": "our DFT code", "known_error": "In our tests on over 100 crystals, our DFT code's and VASP's mean charges of an element differed by 0.01 e in the median, and by about 0.3 e at most, in perchlorates, where our DFT code's match a calculation with all the electrons."}, "notes": ["A Bader charge is not an oxidation state: in a salt it's usually smaller, and in an alloy it also counts how the atoms share the space.", "Our own script averages the atoms' charges, and gives any maximum of the density on a bond between two like atoms of a non-metal or metalloid to those atoms.", "The values leave out spin–orbit coupling."], "caution": "The crystal's structure or ground state is in some doubt; see the notes after the results.", "structure": {"cell": {"a": 12.963, "b": 5.793, "c": 5.776, "beta": 116.41}, "sites": [["Zn", "4c", 0.1207, 0, 0.8608], ["Sn", "4c", 0.1243, 0.4877, 0.3778], ["As", "2a", 0, 0.7659, 0], ["As", "4c", 0.25, 0.7416, 0.7769], ["P", "2b", 0, 0.2249, 0.5]], "relaxed_in": "r²SCAN+rVV10", "starting_structure": "a calculated one from the Open Quantum Materials Database"}, "values": {"mean_charges_e": {"Zn": 0.6, "Sn": 0.87, "As": -0.7, "P": -0.84}, "mean_basin_volumes_Å3": {"Zn": 15.7, "Sn": 23.8, "As": 29.3, "P": 27.2}}, "ground_state": {"method": "r²SCAN+rVV10", "program": "our DFT code", "energy_above_hull_meV_per_atom": 2, "magnetic_order": "none"}, "notes_on_the_results": {"notes": ["The remaining notes are on the crystal's structure and ground state.", "At its size, the gap in r²SCAN+rVV10 is typically 20 to 40% too narrow, by our tests, and can be under half the real one."]}, "run_times": {"this_property": ["Our DFT code, r²SCAN+rVV10 single point with Bader charges (8 atoms, 200 k-points): 34 s on 4 vCPUs (Intel Xeon)."]}}